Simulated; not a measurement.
{"series": "Guests making the same hops into vacancies of amorphous Ru₅₀Ti₅₀, in which only the guest changes", "guest": "Ti", "host": "amorphous Ru₅₀Ti₅₀", "what": "One Ti atom on a site of Ru or Ti, hopping into a vacancy of that site's element beside it. A real glass needn't diffuse by vacancies, which can close up, above all when it's warm.", "method": "Plane-wave PAW DFT in our DFT code, in neutral cells at the host's own lattice, with a Gaussian smearing of 0.1 eV and no vibrational terms. r²SCAN relaxed the atoms to about 0.025 eV/Å, and ran climbing-image elastic bands to 0.06, at the one k-point (¼, ¼, ¼) and without the program's default test that a top has only one unstable direction. Its energies are single points with a search for lower electronic states, on a shifted 2×2×2 mesh, with a smooth cutoff centred on 510 eV, and are extrapolated to no smearing. PBEsol and RPBE have the same structures, scaled to the host's volume in that functional, with no relaxation or search of their own, so a very low barrier can come out negative. They start from r²SCAN's state, or for a foreign guest from V to Ni afresh, with a moment on it.", "search": "The learned potential PET-MAD-S 1.6 tried 24 random vacancies, each with up to three of its nearest like atoms. 20 stayed open at both ends of a hop with a barrier, and each took its easiest such hop. r²SCAN ran 12 of them for the host's own atom, and these are among those that it confirmed. So they aren't a fair sample of all its sites, and probably favour that atom over a guest. A guest starts from that atom's band. The potential also relaxed three bowed paths for it, and r²SCAN ran the lowest that went another way, if that was about as low. Other neighbours' hops, and the vacancy's way back round the guest, weren't tried.", "definitions": "The substitution energy is that of exchanging a host atom for the guest, with both elements as reservoirs. It and the binding count from any lower state to which the host relaxed once its atom was put back (host_settled_by_eV). A vacancy's formation energy is against its own element too. The binding is positive where the guest makes the vacancy cheaper to form. The barrier is the path's top over its start. The activation over the host's own atom is the guest's barrier, less that atom's on the same hop and less the binding. An element's reference is its crystal, relaxed in each functional: hexagonal close-packed Ti; hexagonal close-packed Ru. A rate is (kT/h) exp(−barrier/kT), with that prefactor assumed, for a guest that is already at the start. It ignores the hop back, and so is no rate of diffusion. Neighbours lie within 0.45 Å of the sum of the two covalent radii. Charges and volumes are Bader's, and are null where the program warned of unstable basins at or beside the guest, and for Be, whose charges proved erratic. Moments are Hirshfeld's, and in a host that is otherwise no magnet a small one on the cell alone may be an artefact. atoms_near lists those within 3.6 Å of the guest, by their x, y and z from it in Å. band is at the one k-point, and gives each image's distance of the guest from its start in Å, and its energy in eV. Of the other bands, an unfinished one was usually stopped as too high, so its top is no saddle, and one to no well ends under 0.05 eV below its top. band's_warnings are the program's own codes. estimated_change_at_a_relaxed_volume_eV comes from the pressures and the bulk modulus, and isn't included in any value.", "lab_check": "This missed its check. In 14 cases in glasses of metals alone, changes between guests in the main method's mean activation over the host's own atom were set against those in measured activation energies of diffusion (Hahn et al., 1987; Dörner and Mehrer, 1991; Sharma et al., 1994; Faupel et al., 2003). They were off by a mean of 0.28 eV, or 99% of their measured size, and 3 of the 6 over 0.3 eV had the right sign. No barrier, binding, substitution energy or vacancy's energy was checked by itself.", "known_errors": "Sites differ, and one guest's barriers in one host scatter by a median 60% of their mean. A missed path leaves a barrier too high. Twice as many bowed paths from another seed moved 48 barriers by a mean of 0.000 eV (0.0% of their mean size). Going from the one k-point to the mesh moved 1309 barriers of voids and vacancies by a mean of 0.05 eV (5% of their mean size), and a 3×3×3 mesh then moved 16 voids' barriers by a mean of 0.02 eV (1% of their mean size). VASP's r²SCAN, on the same structures, differed from 23 barriers by a mean of 0.005 eV (0.5% of their mean size). The test of a top's order left 13 voids' barriers unchanged, 12 of them in metallic glasses. Three more, in trial cells of nitrides, gave no comparison, as the repeat found a lower start. No larger cell was tried.", "the_host": {"cells": "3 periodic cells with no surface, chosen from four or five for a low energy and no strong Bragg peak, though so small a cell can be partly ordered or demixed. Learned potentials quenched them from the melt (NEP89, under 1 GPa, at about 100 K/ps; PET-MAD-S 1.6 at about 100 and 2000 K/ps). The learned PET-MAD-S 1.6 annealed each briefly and kept whichever of 510 or more local disturbances, swaps of unlike atoms among them, lowered it, and r²SCAN relaxed it to about zero stress. Such a glass can still settle further, and a deposited film can be more porous, less pure or crystalline.", "atoms_in_a_cell": {"Ru": 50, "Ti": 50}, "in_r²SCAN_without_spin": {"density_g_cm3": 8.17, "one_cell's_rough_bulk_modulus_GPa": 200, "states_at_the_Fermi_level_per_eV_and_atom": 0.7, "mean_Bader_charges_e": {"Ru": -1.29, "Ti": 1.29}}}, "over_the_hops": {"on_Ru_sites": {"substitution_energy_eV": {"count": 3, "r²SCAN's_range": [-0.7, 0.77], "r²SCAN's_standard_error": 0.45, "methods'_agreement_beyond_0.05_eV": {"on_each_member's_sign": {"agree": 3, "disagree": 0}, "on_each_pair's_order": {"agree": 3, "disagree": 0}}}, "binding_to_the_vacancy_eV": {"count": 2, "r²SCAN's_range": [-0.72, -0.15], "r²SCAN's_standard_error": 0.29, "methods'_agreement_beyond_0.05_eV": {"on_each_member's_sign": {"agree": 2, "disagree": 0}, "on_each_pair's_order": {"agree": 1, "disagree": 0}}}, "barrier_eV": {"count": 2, "r²SCAN's_range": [0.54, 0.59], "r²SCAN's_standard_error": 0.02, "methods'_agreement_beyond_0.05_eV": {"on_each_member's_sign": {"agree": 2, "disagree": 0}, "on_each_pair's_order": {"agree": 0, "disagree": 0, "too_close_to_tell": 1}}}, "activation_over_the_host's_own_atom_eV": {"count": 2, "r²SCAN's_range": [0.51], "r²SCAN's_standard_error": 0.25, "methods'_agreement_beyond_0.05_eV": {"on_each_member's_sign": {"agree": 1, "disagree": 0, "too_close_to_tell": 1}, "on_each_pair's_order": {"agree": 1, "disagree": 0}}}}, "on_Ti_sites": {"barrier_eV": {"count": 1, "methods'_agreement_beyond_0.05_eV": {"on_each_member's_sign": {"agree": 1, "disagree": 0}}}}}, "hops": [{"hop": 1, "cell": 1, "between_sites_of": "Ru", "no_barrier": "From both sites the guest relaxed to within 1 Å of one place, so it makes no hop between them.", "no_binding": "The guest's places with and without the vacancy are 1.6 Å apart, so the difference between two sites might count as binding.", "doubts": ["At the start, the guest lies over 1 Å from its place in the hop of the host's own atom."], "substitution_energy_eV": {"r²SCAN": 0.51, "PBEsol": 0.44, "RPBE": 0.46}, "barrier_of_the_host's_own_atom_eV": {"r²SCAN": 0.7, "RPBE": 0.68}, "vacancy's_formation_energy_with_no_guest_eV": {"r²SCAN": 1.43, "PBEsol": 1.34, "RPBE": 1.22}, "in_r²SCAN": {"with_no_vacancy": {"distance_from_the_site_Å": 0.4, "neighbours": {"Ru": {"count": 4, "shortest_Å": 2.39, "mean_Å": 2.77}, "Ti": {"count": 8, "shortest_Å": 2.68, "mean_Å": 2.91}}, "volume_Å³": 13.0, "moment_μB": 0.0}, "at_the_start": {"neighbours": {"Ru": {"count": 5, "shortest_Å": 2.38, "mean_Å": 2.85}, "Ti": {"count": 9, "shortest_Å": 2.78, "mean_Å": 3.14}}, "charge_e": 0.87, "volume_Å³": 13.7, "moment_μB": 0.0}}}, {"hop": 2, "cell": 1, "between_sites_of": "Ru", "barrier_eV": {"r²SCAN": 0.54, "PBEsol": 0.52, "RPBE": 0.49}, "end_over_start_eV": {"r²SCAN": 0.25, "PBEsol": 0.28, "RPBE": 0.21}, "substitution_energy_eV": {"r²SCAN": 0.77, "PBEsol": 0.64, "RPBE": 0.69}, "binding_to_the_vacancy_eV": {"r²SCAN": -0.72, "PBEsol": -0.66, "RPBE": -0.67}, "activation_over_the_host's_own_atom_eV": {"r²SCAN": 0.51, "PBEsol": 0.49, "RPBE": 0.5}, "barrier_of_the_host's_own_atom_eV": {"r²SCAN": 0.74, "PBEsol": 0.69, "RPBE": 0.67}, "vacancy's_formation_energy_with_no_guest_eV": {"r²SCAN": 1.45, "PBEsol": 1.38, "RPBE": 1.3}, "log10_of_the_hop's_rate_per_s": {"100 °C": {"r²SCAN": 5.7, "PBEsol": 5.9, "RPBE": 6.2, "spread": 0.5}, "400 °C": {"r²SCAN": 9.1, "PBEsol": 9.3, "RPBE": 9.5, "spread": 0.4}}, "in_r²SCAN": {"with_no_vacancy": {"distance_from_the_site_Å": 0.2, "neighbours": {"Ru": {"count": 5, "shortest_Å": 2.49, "mean_Å": 2.87}, "Ti": {"count": 7, "shortest_Å": 2.68, "mean_Å": 2.77}}, "charge_e": 0.61, "volume_Å³": 13.4, "moment_μB": 0.0}, "at_the_start": {"neighbours": {"Ru": {"count": 4, "shortest_Å": 2.75, "mean_Å": 3.12}, "Ti": {"count": 8, "shortest_Å": 2.64, "mean_Å": 2.85}}, "charge_e": 0.25, "volume_Å³": 16.8, "moment_μB": 0.7, "cell's_moment_μB": 1.1, "moment's_size_in_each_method_μB": {"r²SCAN": 0.7, "PBEsol": 0.0, "RPBE": 0.0}, "atoms_near": "Ti 2.63 0.13 0.15; Ti -1.51 2.07 0.89; Ti -2.31 -0.85 1.18; Ru -0.56 -0.65 -2.61; Ti 0.93 1.54 -2.10; Ti 0.71 -1.96 1.93; Ti 0.52 -2.59 -1.10; Ti -2.47 0.11 -1.52; Ru 1.94 2.50 0.10; Ru -2.04 -2.37 -0.80; Ru 2.15 -0.90 -2.40; Ti -0.67 0.54 3.29"}, "at_the_top": {"neighbours": {"Ru": {"count": 1, "shortest_Å": 2.69, "mean_Å": 2.69}, "Ti": {"count": 9, "shortest_Å": 2.5, "mean_Å": 2.96}}, "charge_e": 0.1, "volume_Å³": 17.9, "moment_μB": 0.0, "atoms_near": "Ti 2.32 -0.28 -0.88; Ti -1.90 1.82 0.01; Ru 1.44 2.15 -0.73; Ti 0.33 -2.49 1.09; Ti -1.22 0.40 2.54; Ti -2.66 -1.08 0.30; Ti 0.30 1.12 -2.81; Ti 0.37 2.61 1.57; Ti 0.01 -2.71 -1.94; Ru 3.01 1.11 1.44"}, "moving_most_across_the_top": "the guest", "at_the_end": {"neighbours": {"Ru": {"count": 3, "shortest_Å": 2.49, "mean_Å": 2.86}, "Ti": {"count": 9, "shortest_Å": 2.53, "mean_Å": 2.95}}, "charge_e": 0.32, "volume_Å³": 15.9, "moment_μB": 0.0}, "jump_Å": 2.01, "neighbours_left_behind": 5, "other_atoms_that_moved_over_1_Å": [], "band": [[0.0, 0.0], [0.3, 0.07], [0.6, 0.25], [1.0], [1.3, 0.32], [1.7, 0.21], [2.0, 0.16]], "moved_with_spin": false, "rise_in_the_cell's_pressure_from_start_to_top_GPa": 0.07, "estimated_change_at_a_relaxed_volume_eV": {"barrier": 0.0}}}, {"hop": 3, "cell": 2, "between_sites_of": "Ru", "barrier_eV": {"r²SCAN": 0.59, "PBEsol": 0.45, "RPBE": 0.46}, "end_over_start_eV": {"r²SCAN": 0.2, "PBEsol": 0.14, "RPBE": 0.14}, "substitution_energy_eV": {"r²SCAN": -0.7, "PBEsol": -0.7, "RPBE": -0.66}, "binding_to_the_vacancy_eV": {"r²SCAN": -0.15, "PBEsol": -0.15, "RPBE": -0.16}, "activation_over_the_host's_own_atom_eV": {"r²SCAN": 0.01, "PBEsol": -0.07, "RPBE": -0.03}, "vacancy's_formation_energy_with_no_guest_eV": {"PBEsol": 1.84, "RPBE": 1.68}, "log10_of_the_hop's_rate_per_s": {"100 °C": {"r²SCAN": 5.0, "PBEsol": 6.9, "RPBE": 6.6, "spread": 1.9}, "400 °C": {"r²SCAN": 8.8, "PBEsol": 9.8, "RPBE": 9.7, "spread": 1.0}}, "in_r²SCAN": {"with_no_vacancy": {"distance_from_the_site_Å": 0.4, "neighbours": {"Ru": {"count": 8, "shortest_Å": 2.48, "mean_Å": 2.73}, "Ti": {"count": 5, "shortest_Å": 2.77, "mean_Å": 2.92}}, "charge_e": 1.27, "volume_Å³": 9.9, "moment_μB": 0.0}, "at_the_start": {"neighbours": {"Ru": {"count": 7, "shortest_Å": 2.47, "mean_Å": 2.74}, "Ti": {"count": 5, "shortest_Å": 2.77, "mean_Å": 2.92}}, "charge_e": 1.23, "volume_Å³": 10.5, "moment_μB": 0.0, "cell's_moment_μB": 1.1, "atoms_near": "Ru -2.31 -0.82 0.32; Ru 0.48 1.53 -1.91; Ru -0.43 -2.64 0.27; Ru 2.57 0.80 0.29; Ti -1.68 0.06 -2.19; Ru -1.29 1.21 2.15; Ti 0.73 2.65 0.47; Ru 0.63 -1.49 -2.28; Ti 1.04 0.30 2.62; Ti 1.99 -2.05 0.03; Ru -1.17 -1.43 2.63; Ti 2.61 -0.05 -2.13"}, "at_the_top": {"neighbours": {"Ru": {"count": 6, "shortest_Å": 2.45, "mean_Å": 2.94}, "Ti": {"count": 6, "shortest_Å": 2.54, "mean_Å": 2.94}}, "charge_e": 1.07, "volume_Å³": 12.1, "moment_μB": 0.0, "atoms_near": "Ru -1.42 -1.99 0.11; Ti 2.01 1.54 0.08; Ru -1.10 -0.07 2.29; Ru 1.38 0.22 -2.22; Ti -0.59 -1.40 -2.36; Ti -2.91 -0.13 -0.31; Ti 1.74 -0.90 2.25; Ru 0.80 1.86 2.31; Ti -1.82 2.14 1.46; Ti -1.55 1.50 -2.40; Ru 0.47 2.87 -1.82; Ru 3.46 -0.48 -0.04; Ru -0.26 -2.68 2.29"}, "moving_most_across_the_top": "the guest", "at_the_end": {"neighbours": {"Ru": {"count": 6, "shortest_Å": 2.56, "mean_Å": 2.81}, "Ti": {"count": 7, "shortest_Å": 2.6, "mean_Å": 2.95}}, "charge_e": 0.98, "volume_Å³": 12.0, "moment_μB": 0.0}, "jump_Å": 2.26, "neighbours_left_behind": 6, "other_atoms_that_moved_over_1_Å": [], "band": [[0.0, 0.0], [0.0, 0.07], [0.2, 0.17], [0.3, 0.23], [0.7, 0.32], [1.3, 0.43], [1.6], [2.0, 0.44], [2.2, 0.28], [2.3, 0.18]], "moved_with_spin": false, "rise_in_the_cell's_pressure_from_start_to_top_GPa": -0.12, "estimated_change_at_a_relaxed_volume_eV": {"barrier": 0.0}}}, {"hop": 4, "cell": 3, "between_sites_of": "Ti", "end_over_start_eV": {"r²SCAN": -0.1, "PBEsol": -0.1, "RPBE": -0.1}, "vacancy's_formation_energy_with_no_guest_eV": {"r²SCAN": 2.28, "PBEsol": 2.26, "RPBE": 2.06}, "log10_of_the_hop's_rate_per_s": {"100 °C": {"r²SCAN": -0.9, "PBEsol": 0.2, "RPBE": 0.6, "spread": 1.5}, "400 °C": {"r²SCAN": 5.5, "PBEsol": 6.1, "RPBE": 6.3, "spread": 0.8}}, "in_r²SCAN": {"at_the_start": {"neighbours": {"Ru": {"count": 7, "shortest_Å": 2.45, "mean_Å": 2.59}, "Ti": {"count": 5, "shortest_Å": 2.78, "mean_Å": 3.08}}, "charge_e": 1.29, "volume_Å³": 9.7, "moment_μB": 0.0}, "at_the_top": {"neighbours": {"Ru": {"count": 8, "shortest_Å": 2.28, "mean_Å": 2.92}, "Ti": {"count": 4, "shortest_Å": 2.68, "mean_Å": 3.02}}, "charge_e": 1.16, "volume_Å³": 11.0, "moment_μB": 0.0, "atoms_near": "Ru -0.57 1.28 -1.80; Ru -1.07 -1.74 1.22; Ru 2.05 1.20 0.12; Ti 1.47 -0.32 2.22; Ti -2.76 0.35 -0.23; Ru 2.55 -1.42 -0.43; Ti -1.41 -2.20 -1.53; Ru 1.98 0.41 -2.39; Ru -0.91 0.88 3.04; Ru 0.37 3.41 -0.09; Ru -2.20 2.70 -0.10; Ru 1.26 2.26 2.40; Ti 1.41 -2.99 1.33"}, "moving_most_across_the_top": "the guest", "at_the_end": {"neighbours": {"Ru": {"count": 7, "shortest_Å": 2.47, "mean_Å": 2.58}, "Ti": {"count": 4, "shortest_Å": 2.75, "mean_Å": 2.92}}, "charge_e": 1.27, "volume_Å³": 9.7, "moment_μB": 0.0}, "jump_Å": 2.68, "neighbours_left_behind": 7, "other_atoms_that_moved_over_1_Å": [], "band": [[0.0, 0.0], [0.0, 0.04], [0.2, 0.12], [0.6, 0.72], [1.2], [1.7, 0.94], [2.1, 0.66], [2.5, 0.22], [2.7, 0.05], [2.7, 0.03], [2.7, -0.01]], "moved_with_spin": false, "rise_in_the_cell's_pressure_from_start_to_top_GPa": 0.13, "estimated_change_at_a_relaxed_volume_eV": {"barrier": 0.01}}}], "run_times": ["r²SCAN relaxations and elastic bands in our DFT code, for a hop into a vacancy, 4 runs (99 atoms): 27 to 46 s each on one H200.", "searches for lower electronic states, and single points in r²SCAN, PBEsol and RPBE, in our DFT code, 6 runs (99 to 100 atoms): 41 to 124 s each on one H200.", "a search for paths on the learned potential PET-MAD-S 1.6, 3 runs (99 atoms): 59 to 599 s each on 4 vCPUs (AMD EPYC).", "r²SCAN relaxations and elastic bands in our DFT code, for a hop into a vacancy, 3 runs (99 atoms): 18 to 43 s each on one H100.", "searches for lower electronic states, and single points in r²SCAN, PBEsol and RPBE, in our DFT code, 7 runs (99 to 100 atoms): 39 to 150 s each on one H100.", "r²SCAN relaxations in our DFT code, of a guest on the host's site, 3 runs (100 atoms): 213 to 707 s each on 8 vCPUs (AMD EPYC 9755, Intel Xeon).", "r²SCAN relaxation of an element's crystal in our DFT code, 2 runs (2 atoms): 12 s each on 8 vCPUs (AMD EPYC).", "PBEsol relaxation of an element's crystal in our DFT code, 2 runs (2 atoms): 8 to 9 s each on 8 vCPUs (AMD EPYC).", "RPBE relaxation of an element's crystal in our DFT code, 2 runs (2 atoms): 8 s each on 8 vCPUs (AMD EPYC)."]}